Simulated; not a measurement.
{"step": "cyclo[CH(O)CHCHCHCH]* → CHCHCHCHCHO*", "face": "Rh(111)", "about": "Part of a network of reactions for the thermal atomic layer deposition of Rh on itself. The slab was cut from the crystal at rev-vdW-DF2's lattice (a = 3.811 Å), and is 6.6 Å thick, with its lowest 50% of atoms held. In rev-vdW-DF2's tests of this slab with Cl, CO and an adatom, a finer k-mesh than the energies' moved an energy of adsorption by up to 0.01 eV (0.6%), a wider cell (where the site was the same) by 0.04 eV (2.1%), and more held layers by 0.06 eV (3.0%), where the percentages are of those energies' mean size. The clean slab has no moment in rev-vdW-DF2, but r²SCAN+rVV10 has a magnetic state that is 3 meV an atom lower, which isn't used.", "method": "Plane-wave PAW DFT in our DFT code. rev-vdW-DF2 made the structures and vibrations, from starts that learned potentials proposed, and r²SCAN+rVV10, optB88-vdW and RPBE are single points on those structures. optB88-vdW is close kin to rev-vdW-DF2, so their agreement shows little, and RPBE has no dispersion, so it binds large fragments too weakly. A star marks what is adsorbed. Each fragment is alone in its cell on a clean face, where a film that grows is crowded and rough. Energies are electronic, with no zero-point energy unless they say so. The slab is Rh64, with its lowest 32 atoms held, in a cell of 1.01 nm² by 22.5 Å, with a dipole correction. Its k-mesh is 2×2 shifted for structures and 3×3 shifted for energies, which are extrapolated from a Gaussian smearing of 0.2 eV. Each energy had a search for lower electronic states. rev-vdW-DF2's also tested for a magnet, and the other methods have spin only where it found one. Wavenumbers are with the slab held still, so by the reduced mass the stretch of a bond to one of its atoms is too low, by up to about half where that atom is much the lighter. Reactants and products are each at their lowest found, and apart, from runs that aren't among those timed here. Atoms count as bonded within 1.22 times the sum of their covalent radii plus 0.1 Å, and hollows of different stacking aren't told apart.", "search": "The learned potential PET-MAD began 18 scans and 40 guesses with the bonds half made, and refined the lowest, which it also tried at 24 other places. Another learned potential climbed from 32 copies of the lowest tops. DFT tried 1 of the lowest paths, and a lower one may exist. Moves between sites and conformers are taken to be faster than the step. One calculator jumped between all these structures, which is the likely cause of any warning on its trajectory's energy.", "known_errors": ["Against 15 barriers of small molecules on Ru, Rh, Ir and NiAl, derived from measurements (three are those of functionals that match molecular beams, one of them RPBE), the mean absolute error was 0.41 eV (46% of the mean size) in rev-vdW-DF2, 0.50 (55%) in r²SCAN+rVV10, 0.35 (39%) in optB88-vdW and 0.16 (18%) in RPBE. On average rev-vdW-DF2 put the 7 from the gas 0.56 eV (77%) too low, the 5 splittings on the surface 0.29 eV (31%) too low and the 3 recombinations 0.28 eV (22%) too high. In rev-vdW-DF2, 29 differences between them of over 0.2 eV (0.87 on average) were 58% off, and 86% had the right sign. So rev-vdW-DF2 missed our pass mark (0.2 eV and 25%, with differences under 50% off and 85% right in sign). RPBE met it. Trends between faces are barely tested. No measured case had a halogen, a precursor or a large ligand, or was on Mo or a silicide.", "A random 162 steps were searched again on PET-MAD alone, about three times as hard and from another seed. In rev-vdW-DF2 its top was over 0.1 eV lower (about 14% of a typical barrier) in 24, and that much higher in 11. Only 10 of the lower ones were converged saddles that lead to the products, and those were at most 0.5 eV lower.", "As a test of the program alone, VASP made r²SCAN+rVV10 single points on the same structures for 1099 steps of smaller fragments without spin. Its barriers differed from our DFT code's by a mean 0.004 eV (0.6% of their mean size), and by at most 0.03."], "outcome": "The top is a saddle that was converged on DFT's forces, with a negative curvature along its mode. DFT relaxations from its two sides gave the structures before and after it. Those could stop at 0.05 eV/Å, so either may be a shelf and no true minimum.", "top_above_the_reactants_eV": {"rev-vdW-DF2": 0.67, "r²SCAN+rVV10": 0.69, "optB88-vdW": 0.67, "RPBE": 0.68, "range": "0.02 eV, 3% of their mean size (0.02 eV without RPBE)"}, "reaction_energy_eV": {"rev-vdW-DF2": -0.4, "r²SCAN+rVV10": -0.53, "optB88-vdW": -0.37, "RPBE": -0.3, "range": "0.23 eV, 58% of their mean size (0.16 eV without RPBE)", "signs": "agree"}, "rates": {"about": "By transition-state theory, at kT/h over the highest in free energy of the top and the two sides, with no tunnelling, diffusion or count of equivalent paths. Where two fragments meet, a constant is per site, and is to be multiplied by both coverages. The adsorbate's atoms vibrate harmonically on a rigid slab, with imaginary modes and those under 50 cm⁻¹ raised to that, which understates the entropy of what is loosely bound.", "°C": [200, 300, 400], "forward": {"rev-vdW-DF2_zero_point_change_to_the_top_eV": -0.07, "rev-vdW-DF2_prefactor_over_the_top_at_300_°C_per_s": "1.0e+13", "log10_rate_constant_per_s": {"rev-vdW-DF2": [6.6, 7.7, 8.6], "r²SCAN+rVV10": [6.4, 7.6, 8.4], "optB88-vdW": [6.5, 7.7, 8.6], "RPBE": [6.4, 7.6, 8.5], "range": [0.2, 0.1, 0.2], "range_without_RPBE": [0.2, 0.1, 0.2]}}, "backward": {"rev-vdW-DF2_zero_point_change_to_the_top_eV": -0.03, "rev-vdW-DF2_prefactor_over_the_top_at_300_°C_per_s": "8.2e+12", "log10_rate_constant_per_s": {"rev-vdW-DF2": [1.8, 3.8, 5.1], "r²SCAN+rVV10": [0.2, 2.4, 4.0], "optB88-vdW": [2.1, 4.0, 5.4], "RPBE": [2.7, 4.5, 5.8], "range": [2.5, 2.1, 1.8], "range_without_RPBE": [1.9, 1.6, 1.4]}}}, "in_rev-vdW-DF2": {"apart": {"cyclo[CH(O)CHCHCHCH]*": "O to 1 Rh; C to 1 Rh (×4)", "CHCHCHCHCHO*": "C to 2 Rh; C to 1 Rh (×4); O to 2 Rh"}, "along_the_path": {"before": {"eV_against_the_top_on_the_structures_mesh": -0.64, "parting_C2–C4_Å": 1.54, "bonded": "O to 1 Rh; C to 1 Rh (×4)"}, "top": {"eV_against_the_top_on_the_structures_mesh": 0.0, "parting_C2–C4_Å": 2.02, "bonded": "O to 1 Rh; C to 1 Rh (×4)"}, "after": {"eV_against_the_top_on_the_structures_mesh": -0.91, "parting_C2–C4_Å": 2.69, "bonded": "O to 1 Rh; C to 1 Rh (×4); C to 2 Rh"}}, "at_the_top": {"bonds_to_the_slab_Å": {"O1–Rh(s)": [2.05], "C4–Rh(s)": [2.02], "C6–Rh(s)": [2.18], "C8–Rh(s)": [2.2], "C10–Rh(s)": [2.1]}, "own_bonds_Å": {"O1–C2": 1.31, "C4–C6": 1.46, "C6–C8": 1.44, "C2–C10": 1.51, "C8–C10": 1.47}, "bader_charge_e": -0.51, "bader_charges_e": {"O1": -1.03, "C2": 0.7, "C4": -0.21, "C6": -0.08, "C8": -0.08, "C10": -0.08}, "work_function_eV": {"clean": 5.43, "with_it": 4.63}, "d_band_centre_of_the_bonded_atoms_when_clean_eV": -1.77, "largest_move_of_a_slab_atom_Å": 0.18, "wavenumbers_cm-1": "445i 97 126 144 316 342 383 413 463 512 564 580 708 755 790 838 881 918 952 954 993 1057 1125 1222 1236 1287 1309 1332 2846 2975 3000 3043 3071", "structure_Å": "O1 0.00 0.00 2.10; C2 0.07 -1.26 2.46; H3 -0.29 -1.41 3.50; C4 -1.31 -2.61 1.88; H5 -2.24 -2.45 2.46; C6 -0.51 -3.79 2.16; H7 -0.92 -4.66 2.68; C8 0.91 -3.54 2.18; H9 1.61 -4.25 2.62; C10 1.25 -2.11 2.09; H11 2.19 -1.80 2.56; Rh(s) 0.27 0.43 0.11; Rh(s) -1.10 -1.87 0.02; Rh(s) 0.31 -4.24 0.18; Rh(s) 1.66 -1.89 0.04"}}, "run_times": ["a search for a fragment's poses with the learned potential PET-MAD (75 atoms): 420 s on 16 vCPUs (AMD EPYC).", "a search for a step's saddles with the learned potential PET-MAD (75 atoms): 887 s on 16 vCPUs (AMD EPYC).", "rev-vdW-DF2 search for a saddle and its ends in our DFT code, with the learned potential PET-MAD choosing the steps (75 atoms): 226 s on 16 vCPUs (AMD EPYC).", "rev-vdW-DF2 relaxation of a slab in our DFT code (64 atoms): 27 s on 16 vCPUs (AMD EPYC).", "rev-vdW-DF2 single point on a slab in our DFT code, with a search for lower electronic states, 3 runs (64 to 75 atoms): 21 to 254 s each on 16 vCPUs (AMD EPYC).", "r²SCAN+rVV10 single point on a slab in our DFT code, with a search for lower electronic states, 2 runs (64 to 75 atoms): 103 to 132 s each on 16 vCPUs (AMD EPYC).", "optB88-vdW single point on a slab in our DFT code, with a search for lower electronic states, 2 runs (64 to 75 atoms): 40 to 43 s each on 16 vCPUs (AMD EPYC).", "RPBE single point on a slab in our DFT code, with a search for lower electronic states, 2 runs (64 to 75 atoms): 26 to 40 s each on 16 vCPUs (AMD EPYC).", "searches for saddles and their ends with a learned potential, and not DFT (75 atoms): 13 s on one shared H100.", "rev-vdW-DF2 force constants of an adsorbate by finite differences in our DFT code, 2 runs (75 atoms): 377 to 647 s each on 16 vCPUs (AMD EPYC, Intel Xeon)."]}